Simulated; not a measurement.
{"formula": "Ag3ZnAl3", "space_group": "R3m", "property": "relaxed structure and formation energy", "method": {"name": "r²SCAN", "program": "dft", "known_error": "On alloys and other crystals with few anions or none in our tests, it missed measured formation enthalpies by 0.05 eV per atom and volumes by 1.5% on average. Its competing phases and elements may have used any of our builds. Put on one zero, their energies agreed within 0.13 meV per atom in nine of ten, but about one magnetic run in fifty ended in another state."}, "notes": ["A learned potential took the relaxation's first steps, and DFT finished it. No distortion of lower symmetry was looked for, except any that an order of spins or orbitals brings, so the crystal may be unstable against one.", "The hull is built from a list of measured and predicted phases of these elements, in the same method. Most of those were relaxed by a learned potential and then loosely by DFT, which in a few left the potential's cell as it was.", "In our tests the cohesive energies of 22 transition metals missed by 0.4 eV per atom on average, and a compound carries its elements' errors in proportion.", "The states at the Fermi level are averaged over about 0.1 eV.", "The formation energy is relative to fcc Ag, hcp Zn and fcc Al.", "Our list of phases has no other structure of this formula, so none was compared."], "structure": {"cell": {"a": 8.723, "c": 5.456}, "sites": [["Ag", "9b", 0.1589, 0.8411, 0], ["Zn", "3a", 0, 0, 0.7431], ["Al", "9b", 0.1578, 0.8422, 0.4978]], "relaxed_in": "r²SCAN", "before_relaxation": {"source": "a calculated one from the Alexandria database", "space_group": "R3m", "cell": {"a": 8.819, "c": 5.49}, "sites": [["Ag", "9b", 0.1597, 0.8403, 0], ["Zn", "3a", 0, 0, 0.7347], ["Al", "9b", 0.1582, 0.8418, 0.4978]]}}, "values": {"formation_energy_eV_per_atom": 0.045, "energy_above_hull_meV_per_atom": 86, "cohesive_energy_eV_per_atom": 2.93, "band_gap_eV": 0.0, "states_at_fermi_level_per_eV_per_atom": 0.21, "unenhanced_sommerfeld_coefficient_mJ_per_K2_per_mol_of_atoms": 0.49, "density_g_per_cm3": 6.51, "volume_Å3_per_atom": 17.12, "magnetic_order": "none", "dimensions_of_bonding": 3, "is_polar": true, "nearest_neighbours_Å": {"Ag–Al": 2.67, "Zn–Al": 2.69}, "neighbours": {"Ag": "6 Al at 2.67 to 2.74 Å, 1 Zn at 2.78 Å and 4 Ag at 3.11 Å", "Zn": "6 Al (3 at 2.69 and 3 at 2.73 Å) and 3 Ag at 2.78 Å", "Al": "6 Ag at 2.67 to 2.74 Å, 2 Zn at 2.69 and 2.73 Å and 4 Al at 3.11 Å"}, "lowest_mixture_of_other_formulas": [{"formula": "AgAl", "space_group": "Pmmn", "share_of_atoms": 0.714, "formation_energy_eV_per_atom": -0.043, "structure_is_from": "Alexandria"}, {"formula": "AgZn2", "space_group": "Fd-3m", "share_of_atoms": 0.214, "formation_energy_eV_per_atom": -0.048, "structure_is_by_analogy": true}, {"formula": "Al", "share_of_atoms": 0.071}], "energy_above_that_mixture_meV_per_atom": 86}, "notes_on_the_results": {"notes": ["No lower state came from starting with parallel spins."]}, "run_times": {"relaxation_and_ground_state": ["The learned potential PET-MAD, first guess at the structure, which DFT may not use (7 atoms): 13 s on 4 vCPUs (AMD EPYC).", "r²SCAN single point, 5 runs (7 atoms): from 9 s (7×7×7 k-mesh, light settings) to 16 s (9×9×9 k-mesh) on 4 vCPUs (AMD EPYC), summing to 62 s.", "r²SCAN relaxation (7 atoms, 7×7×7 k-mesh, 6 steps): 19 s on 4 vCPUs (AMD EPYC).", "r²SCAN relaxation (7 atoms, 9×9×9 k-mesh, 4 steps): 10 s on 16 vCPUs (AMD EPYC).", "r²SCAN single point with band energies (7 atoms, 448 k-points, bands at 189 k-points): 26 s on 4 vCPUs (AMD EPYC).", "Together these used 11 vCPU-minutes."]}}